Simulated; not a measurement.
{"formula": "BaIrSn", "space_group": "P2_1/c", "property": "electric field gradients and quadrupole couplings", "method": {"name": "r²SCAN", "program": "dft", "known_error": "These runs use's own PAW data, which differ from the ground state's."}, "notes": ["The gradients are for atoms at rest. Vzz is the tensor's principal value of largest size. A coupling is the size of eQVzz/h, for the isotope's tabulated quadrupole moment Q (Stone, IAEA, INDC(NDS)-0833, 2021).", "Spin–orbit coupling is left out, which can move the gradients at and beside Ir and Sn. In our tests it moved some heavy elements' by next to nothing, and Bi's in Bi₂Se₃ by over half."], "caution": "Some of these results are doubtful; see the notes after them.", "structure": {"cell": {"a": 6.845, "b": 7.192, "c": 8.659, "beta": 123.36}, "sites": [["Ba", "4e", 0.2018, 0.1355, 0.415], ["Ir", "4e", 0.379, 0.6096, 0.3307], ["Sn", "4e", 0.3016, 0.6396, 0.5932]], "relaxed_in": "r²SCAN", "starting_structure": "a calculated one from the Alexandria database"}, "values": {"sites": {"Ba": {"Vzz_1e21_V_per_m2": -6.07, "asymmetry": 0.82, "isotope": "137Ba", "quadrupole_coupling_size_MHz": 34.7, "highest_NQR_line_MHz": 19.2}, "Ir": {"Vzz_1e21_V_per_m2": 30.0, "asymmetry": 0.47, "Vzz_axis": "at 80° to its shortest bond (to Sn)", "isotope": "191Ir", "quadrupole_coupling_size_MHz": 592, "highest_NQR_line_MHz": 307}, "Sn": {"Vzz_1e21_V_per_m2": 24.4, "asymmetry": 0.8}}}, "ground_state": {"method": "r²SCAN", "program": "dft", "energy_above_hull_meV_per_atom": 30, "magnetic_order": "none"}, "notes_on_the_results": {"notes": ["By Löwdin's projections in the DFT code, Ir's d orbitals hold 8.26 electrons, and dxy + dx²−y² − (dxz + dyz)/2 − dz² is −0.23, with z along the axis of Vzz. These counts move charge from anions to cations, so they compare only between sites with like neighbours, and to about 0.03 electron. A positive imbalance makes Vzz more positive, but uneven p orbitals, which aren't counted, often outweigh it.", "The gradient at Ir is less sure than the known error says.", "At Ba and Sn, a coarser mesh of k-points may change the gradient by up to a quarter, or by 0.04 × 10²¹ V/m² where it is small.", "Where the asymmetry is near 1, Vzz's sign and axis say little.", "The remaining notes are on the crystal's structure and ground state.", "Another structure of this formula, one from Alexandria in space group C2/m, lies 8 meV per atom below the crystal."]}, "run_times": {"this_property": ["r²SCAN single point with electric field gradients (12 atoms, 540 k-points): 33 s on 16 vCPUs (Intel Xeon).", "r²SCAN single point with electric field gradients on a coarser k-mesh as a check (12 atoms, 280 k-points): 81 s on 4 vCPUs (Intel Xeon).", "r²SCAN single point (12 atoms, 280 k-points): 29 s on 16 vCPUs (Intel Xeon).", "Together these used 22 vCPU-minutes."]}}